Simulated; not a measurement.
{"material": "amorphous Hf₇₁Zr₂₂Al₇ oxide", "family": "amorphous high-κ oxides", "design": {"base": "Hf", "second": "Al", "second_percent": 7, "third": "Zr", "third_percent": 22, "fourth": null, "fourth_percent": 0, "nitrogen": 0}, "nominal_atomic_percent": {"Al": 2.36, "Hf": 23.95, "O": 66.27, "Zr": 7.42}, "method": "One cell of this glass, which learned potentials quenched from the melt and DFT then relaxed. One cell's values scatter about the glass's. Springs kept the hot anions from pairing. So fast a quench leaves more disorder than a real glass has, and the composition may really crystallise or unmix. VASP then calculated the cells in r²SCAN+rVV10 at one k-point, without spin. A cell counts as relaxed if no force is over 0.15 eV/Å. A learned potential proposes how the ions follow a strain or a field, and directions in which it slides are pinned. That can leave one cell's modulus a fifth too high. The moduli are Voigt's averages, an upper bound. Neighbours are counted within 1.32 times the cation's usual distance to its three nearest anions, and their means are over the cations. The mean bond length averages each kind of bond's median. The formation energy is from the elements' crystals and molecules, whose runs had their own cutoff and k-meshes, with no correction. The electrons' responses are plain r²SCAN's. The spectrum is of independent electrons on a finer mesh, with the empty bands raised by HSE06's shift. Tauc's line is fitted where α is 30,000 to 200,000 per cm, and no gap is given where it ends well below the cells' lowest transitions. The index is at 633 nm, from ε∞ in a finite field, with that spectrum's dispersion.", "check_against_measurements": {"summary": "Against measurements on dense films and bulk glasses of oxides and oxynitrides, this method's mean error, and its root-mean-square error in a change, were: density 1% low and 5% (45 cases); Young's modulus 18% low and 21% (29 cases); index 1% high and 3% (34 cases); dielectric constant κ 3% low and 37% (76 cases); Tauc gap 13% low and 23% (31 cases, and 1 with no value). Over amorphous materials of all sorts, they were 1% high and 2% for 50 bond lengths, and 1% high and 13% for 53 coordination numbers. No formation energy or thermal conductivity was compared.", "properties": {"density": {"bar": "met", "least_change_taken_as_resolved": "12%"}, "Young's modulus": {"bar": "missed, with an error in a change of 21% (23% among films), against a bar of 11% and 64% for predicting no change", "least_change_taken_as_resolved": "26%"}, "refractive index": {"bar": "missed, with an error in a change of 4.1% among films, against a bar of 3.5% and 19% for predicting no change", "least_change_taken_as_resolved": "7%"}, "dielectric constant κ": {"bar": "missed, with an error in a change of 37% (45% among films), against a bar of 15% and 90% for predicting no change", "least_change_taken_as_resolved": "57%"}, "Tauc gap": {"bar": "missed, with an error in a change of 23%, against a bar of 9% and 39% for predicting no change", "least_change_taken_as_resolved": "26%"}, "mean bond length": {"bar": "missed, with an error in a change of 2.7% among films, against a bar of 2% and 22% for predicting no change", "least_change_taken_as_resolved": "4%"}, "mean coordination number": {"bar": "missed, with an error in a change of 13% (15% among films), against a bar of 10% and 69% for predicting no change", "least_change_taken_as_resolved": "17%"}}}, "atoms_in_the_cell": {"Al": 2, "Hf": 24, "O": 67, "Zr": 8}, "density_g_per_cm3": 8.428, "youngs_modulus_gpa": 142.28, "mean_coordination": 6.441, "mean_bond_length_angstrom": 2.102, "formation_energy_ev_per_atom": -3.694, "static_dielectric_constant": 23.112, "refractive_index": 2.117, "tauc_gap_ev": 5.278, "bulk_modulus_gpa": 134.94, "shear_modulus_gpa": 53.72, "electronic_dielectric_constant": 4.349, "hse06_gap_between_levels_at_gamma_ev": 4.964, "failures": [], "structure_from_the_learned_potential": {"cubic_cell_side_angstrom": 10.692, "positions_angstrom": {"Al": [[8.513, 4.472, 7.176], [5.351, 10.32, 1.603]], "Hf": [[10.19, 6.973, 7.782], [4.925, 0.709, 4.976], [2.857, 5.12, 3.555], [10.513, 10.153, 1.795], [2.573, 9.786, 10.227], [0.201, 4.529, 9.704], [5.367, 2.793, 1.559], [0.039, 10.541, 8.696], [2.77, 8.132, 2.152], [7.892, 6.615, 5.362], [8.051, 0.876, 6.297], [2.845, 2.584, 9.841], [2.457, 9.056, 6.813], [10.339, 6.832, 1.126], [0.504, 7.52, 4.528], [5.288, 0.321, 8.853], [4.832, 7.82, 4.699], [5.761, 4.172, 4.55], [2.543, 1.502, 2.78], [3.168, 5.845, 0.039], [6.413, 5.432, 10.214], [8.037, 8.943, 9.842], [8.195, 4.761, 2.251], [10.674, 3.831, 4.419]], "O": [[9.517, 8.747, 8.498], [2.344, 10.154, 1.636], [0.683, 0.703, 3.201], [4.27, 4.312, 7.64], [4.807, 2.656, 5.695], [1.796, 3.405, 8.249], [4.699, 6.354, 9.359], [9.334, 1.162, 1.298], [0.7, 2.528, 5.788], [2.729, 7.385, 4.083], [1.425, 9.017, 8.526], [3.259, 8.029, 0.148], [8.364, 6.337, 7.298], [2.829, 1.238, 4.809], [9.791, 0.051, 6.857], [0.594, 8.387, 2.633], [6.404, 1.915, 9.416], [9.181, 8.509, 0.818], [3.475, 2.101, 1.037], [6.801, 8.033, 4.107], [4.495, 10.607, 0.002], [6.602, 1.109, 1.416], [6.76, 4.508, 6.258], [4.543, 5.762, 4.674], [4.658, 8.849, 2.732], [9.248, 4.828, 5.424], [0.455, 9.811, 10.623], [0.809, 5.623, 3.867], [4.022, 1.861, 8.256], [4.61, 0.815, 2.92], [9.272, 1.386, 4.776], [3.764, 6.113, 1.999], [1.731, 3.335, 3.173], [3.75, 7.387, 6.827], [1.556, 6.573, 1.178], [9.356, 3.262, 3.032], [9.518, 7.783, 5.534], [6.673, 9.246, 0.876], [4.715, 4.214, 0.061], [4.314, 3.648, 3.094], [10.21, 6.546, 9.79], [4.234, 9.602, 5.582], [9.854, 2.823, 9.694], [6.188, 7.437, 6.331], [7.2, 3.713, 0.742], [6.049, 0.892, 6.932], [2.4, 4.444, 5.645], [6.791, 3.019, 3.166], [1.712, 0.443, 7.053], [8.134, 2.623, 7.117], [9.813, 4.904, 0.925], [1.207, 7.109, 6.538], [3.934, 9.487, 8.385], [7.175, 6.33, 1.192], [7.034, 7.241, 9.375], [1.938, 4.126, 0.084], [10.199, 4.837, 7.85], [6.586, 9.546, 8.508], [8.77, 0.226, 9.501], [7.116, 5.462, 3.822], [9.15, 6.709, 2.866], [1.917, 5.97, 9.01], [8.755, 9.93, 2.926], [1.243, 9.347, 5.192], [7.247, 4.383, 8.748], [6.889, 0.565, 4.538], [1.74, 0.979, 9.67]], "Zr": [[5.928, 3.112, 7.641], [7.645, 8.192, 2.31], [5.444, 7.84, 8.133], [2.645, 2.584, 6.596], [0.476, 0.557, 5.321], [8.277, 1.985, 10.407], [8.194, 1.366, 3.011], [2.81, 5.631, 7.286]]}}, "structure_relaxed_by_dft": {"cubic_cell_side_angstrom": 10.655, "positions_angstrom": {"Al": [[8.485, 4.447, 7.173], [5.369, 10.296, 1.591]], "Hf": [[10.176, 6.969, 7.792], [4.907, 0.694, 4.935], [2.766, 5.181, 3.408], [10.479, 10.126, 1.786], [2.518, 9.802, 10.181], [0.225, 4.452, 9.646], [5.335, 2.763, 1.547], [0.022, 10.635, 8.669], [2.808, 8.152, 2.184], [7.845, 6.552, 5.375], [8.01, 0.854, 6.267], [2.94, 2.656, 9.755], [2.436, 9.023, 6.792], [10.415, 6.741, 1.167], [0.485, 7.5, 4.516], [5.253, 0.305, 8.799], [4.818, 7.779, 4.71], [5.683, 4.177, 4.506], [2.521, 1.528, 2.731], [3.145, 5.814, 0.107], [6.391, 5.429, 10.196], [8.04, 8.898, 9.826], [8.155, 4.737, 2.229], [10.597, 3.771, 4.408]], "O": [[9.501, 8.73, 8.49], [2.304, 10.172, 1.639], [0.644, 0.747, 3.177], [4.361, 4.432, 7.742], [4.792, 2.645, 5.664], [1.841, 3.437, 8.174], [4.691, 6.482, 9.529], [9.266, 1.14, 1.258], [0.682, 2.517, 5.778], [2.692, 7.363, 4.073], [1.376, 9.078, 8.482], [2.789, 7.927, 0.162], [8.355, 6.307, 7.3], [2.818, 1.23, 4.742], [9.751, 0.035, 6.813], [0.624, 8.328, 2.568], [6.318, 1.918, 9.409], [9.219, 8.433, 0.821], [3.463, 2.065, 0.98], [6.769, 7.982, 4.091], [4.486, 10.474, 0.007], [6.593, 1.089, 1.387], [6.713, 4.516, 6.22], [4.495, 5.771, 4.612], [4.633, 8.923, 2.749], [9.165, 4.759, 5.415], [0.398, 9.935, 10.559], [0.772, 5.575, 4.052], [4.036, 1.871, 8.141], [4.612, 0.893, 2.879], [9.227, 1.433, 4.766], [3.957, 6.263, 1.95], [1.667, 3.348, 3.116], [3.733, 7.353, 6.822], [1.632, 6.17, 1.641], [9.302, 3.237, 2.977], [9.456, 7.75, 5.501], [6.69, 9.19, 0.908], [4.666, 4.176, 0.025], [4.248, 3.698, 3.013], [10.335, 6.535, 9.802], [4.195, 9.575, 5.57], [9.92, 2.669, 9.572], [6.16, 7.393, 6.323], [7.154, 3.695, 0.732], [6.02, 0.836, 6.89], [2.484, 4.373, 5.585], [6.732, 2.993, 3.157], [1.722, 0.473, 6.982], [8.082, 2.597, 7.112], [9.763, 4.847, 0.859], [1.198, 7.111, 6.533], [3.887, 9.446, 8.375], [7.171, 6.311, 1.187], [7.066, 7.191, 9.329], [1.934, 4.089, 0.08], [10.181, 4.824, 7.822], [6.546, 9.488, 8.515], [8.658, 0.239, 9.413], [7.08, 5.438, 3.794], [9.176, 6.627, 2.836], [1.945, 5.914, 8.99], [8.763, 9.876, 2.946], [1.234, 9.321, 5.149], [7.269, 4.357, 8.748], [6.868, 0.534, 4.502], [1.832, 1.023, 9.571]], "Zr": [[5.902, 3.117, 7.604], [7.672, 8.135, 2.321], [5.421, 7.797, 8.136], [2.632, 2.524, 6.519], [0.458, 0.552, 5.277], [8.242, 2.002, 10.326], [8.154, 1.368, 2.991], [2.774, 5.568, 7.232]]}}, "run_times": ["melt and quench on the learned potential PET-MAD-S 1.6 (with VASP's single points, to correct its pressure), 6 runs (98 to 103 atoms): 4,079 to 8,638 s each on 4 vCPUs (AMD EPYC, Intel Xeon).", "r²SCAN+rVV10 relaxation in VASP, 6 runs (98 to 103 atoms): 354 to 826 s each on 16 vCPUs (AMD EPYC).", "r²SCAN response to a field in VASP, 4 runs (98 to 103 atoms): 934 to 2,095 s each on 16 vCPUs (AMD EPYC, Intel Xeon).", "r²SCAN+rVV10 force constants in VASP, 4 runs (98 to 103 atoms): 515 to 872 s each on 16 vCPUs (AMD EPYC).", "r²SCAN+rVV10 elastic constants in VASP, 6 runs (98 to 103 atoms): 835 to 2,017 s each on 16 vCPUs (AMD EPYC, Intel Xeon).", "HSE06 levels in VASP, 4 runs (98 to 103 atoms): 267 to 418 s each on 16 vCPUs (AMD EPYC).", "r²SCAN optical spectrum in VASP, 4 runs (98 to 103 atoms): 553 to 922 s each on 16 vCPUs (AMD EPYC, Intel Xeon)."]}